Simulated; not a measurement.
{"formula": "BaGaF5", "space_group": "P2_12_12_1", "property": "point defect", "of": {"defect": "Fe on Ga's site"}, "method": {"name": "r²SCAN supercell at one k-point, searched from several starting structures in PBEsol, corrected for its size, and set against HSE06's band edges", "program": "VASP 6.6.1, with our DFT code for the band edges and the permittivity, and pydefect 0.10.1 for the correction", "known_error": "Twenty-nine levels of Ti to Cu, nearly all in tetrahedral semiconductors, were 0.2 eV from measured ones on average, but both in gaps of over 3.5 eV were 0.8 too high; formation energies were 0.5 eV off for Schottky and Frenkel pairs, nearly all in halides, and a like calculation of neutral oxygen vacancies was 0.8 eV off."}, "notes": ["Charges from +3 to −3 were calculated, in a supercell of 112 atoms whose images lie 11.4 Å apart. There, at one mean-value k-point, away from Γ, VASP relaxed 36 defect structures with PBEsol, and then, with r²SCAN, the best at each charge that the defect held. A relaxation stops, often at its first step in the second functional, once it is predicted to gain under 4 meV more in the first or 8 meV in the second, and that gain is counted. One that runs out of steps may have up to 50 meV left. The size correction (after Kumagai and Oba) uses a static permittivity of 8.8 to 9.1 by axis.", "Only the nearest neighbours are listed, so longer bonds may be left out.", "The remaining notes are on the crystal's structure and ground state.", "The gap of a halide in r²SCAN is typically 25 to 35% too narrow, by our tests."], "caution": "Some of these results are doubtful; see the notes after them.", "values": {"stable_charges": null, "transition_levels": null, "formation_energy_with_fermi_level_at_valence_band_top_eV": null, "formation_energy_with_fermi_level_in_mid_gap_eV": null}, "structure": {"cell": {"a": 4.93, "b": 5.679, "c": 13.933}, "sites": [["Ba", "4a", 0.2243, 0.1561, 0.1586], ["Ga", "4a", 0.1802, 0.1428, 0.4152], ["F", "4a", 0.0158, 0.8619, 0.002], ["F", "4a", 0.0356, 0.8945, 0.4846], ["F", "4a", 0.1189, 0.648, 0.1701], ["F", "4a", 0.1612, 0.0731, 0.8295], ["F", "4a", 0.1905, 0.6018, 0.8447]], "relaxed_in": "r²SCAN", "starting_structure": "a measured one from the Crystallography Open Database"}, "ground_state": {"method": "r²SCAN", "program": "our DFT code", "energy_above_hull_meV_per_atom": 0, "magnetic_order": "none"}, "notes_on_the_results": {"notes": ["The band edges are HSE06's, by our DFT code, 8.5 eV apart. Aligned by the mean electrostatic potential, HSE06's valence-band top lies 1.07 eV below r²SCAN's, and its conduction-band bottom 0.39 eV above r²SCAN's, whose gap is 7.08 eV with the supercell's settings. Unless it is said below, a deep level stays put while those edges move, so its depth changes by that edge's shift.", "The defect's levels aren't settled, since at a charge of +3 and +1 a run didn't finish or didn't settle.", "The study goes on without counting those runs of the defect, so none of the numbers below is settled. That leaves no calculated state at a charge of +3, though one there may be stable. It may lie far lower, so any formation energy below may be far too high, and any charge beyond those that were calculated is a guess. As the Fermi level rises through the gap, the defect's charge goes from +2 to +1, then 0, then −1. (+2/+1) lies 1.06 eV above the valence-band top and 7.48 eV below the conduction-band bottom. (+1/0) lies 2.08 eV above the valence-band top and 6.46 eV below the conduction-band bottom. (0/−1) lies 5.92 eV above the valence-band top and 2.62 eV below the conduction-band bottom. A missing state could only deepen the acceptor level.", "At a charge of −1, with four unpaired electrons and 94% of the atoms' spin on one Fe, it has 6 F at 1.96 to 2.11 Å, where Ga had 6 F at 1.85 to 1.95 Å. At a charge of 0, with five unpaired electrons and 87% of the atoms' spin on one Fe, it has 6 F at 1.89 to 2.00 Å, where Ga had 6 F at 1.85 to 1.95 Å. At a charge of +1, with four unpaired electrons and 87% of the atoms' spin on one Fe, it has 6 F at 1.75 to 1.94 Å, where Ga had 6 F at 1.85 to 1.95 Å. At a charge of +2, with three unpaired electrons and 84% of the atoms' spin on one Fe, it has 6 F at 1.75 to 1.79 Å, where Ga had 6 F at 1.85 to 1.95 Å.", "Formation energy, not settled: 0.03 eV with the Fermi level in mid-gap (−3.11 eV at the valence-band top and −2.59 eV at the conduction-band bottom), under the conditions of growth that favour the defect most, with chemical potentials, counted from the elements at 0 K, of −7.21 eV for Fe and −8.51 eV for Ga, in equilibrium with solid BaFeF₅ from the Materials Project. Where the energy is below zero, the defect would form until it had moved the Fermi level.", "At a charge of −1 the defect can capture a hole from the valence-band top, which frees 5.92 eV. Its luminescence isn't settled, since its levels aren't, so these numbers are only for information. The atoms then move, by 3.5 amu^½ Å in mass-weighted distance, and give 1.61 eV to phonons, so the emission peaks at 4.31 eV. Of that relaxation, 0.53 eV is the correction for the cell's size, mostly for the ions' polarisation beyond it. The motion and its forces are only those within the cell. By the forces that set off that motion, the phonons' mean energy is 51 meV, and so the Huang–Rhys factor is 32. That makes the band 0.67 eV wide at half its height in the cold, and 0.77 eV at 300 K. The two states' parabolas cross 2.9 eV up, which is the classical barrier to capture without light. Any error in HSE06's gap passes into these energies.", "At a charge of +3, +1 and −2 at least one starting structure didn't settle, or rearranged the whole cell, and is left out. Where Fe has a partly filled d or f shell, its levels are less sure, since r²SCAN misplaces such a shell. The spin isn't settled, since with two unpaired electrons the charge of +1 lies only about 0.14 eV higher than with four.", "The remaining notes are on the crystal's structure and ground state.", "Learned potentials relaxed some other structures of this formula and put them higher, and DFT didn't calculate them, so one may still be lower."]}, "run_times": {"this_property": ["Our DFT code, r²SCAN single point (28 atoms, 24 k-points): 24 s on 4 vCPUs (AMD EPYC).", "Our DFT code, HSE06 single point with band energies (28 atoms, 18 k-points, bands at 1 k-point): 2.1 min on 16 vCPUs (AMD EPYC).", "Our DFT code, r²SCAN single point with band energies (28 atoms, 64 k-points, bands at 4 k-points): 36 s on 4 vCPUs (AMD EPYC).", "Our DFT code, r²SCAN DFPT Γ-point phonons, permittivity and Born charges with their ground state (28 atoms, 24 k-points, further k-points of its own for the field's response): 1.9 min on 16 vCPUs (AMD EPYC).", "pydefect, finite-size charge corrections, 31 runs: 2 to 4 s each on 4 vCPUs, summing to 81 s.", "Its runs, timed or not, include those on the perfect crystal, and any on an element, but not those behind its hull of competing phases."]}}